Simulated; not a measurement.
{"formula": "Ba5Pt2O9", "space_group": "P321", "property": "point defect", "of": {"defect": "Ba on Pt's site", "site": ["Pt", "2d", "1/3", "2/3", 0.9001]}, "method": {"name": "r²SCAN supercell at one k-point, searched from several starting structures in PBEsol, relaxed in VASP, given its energies by single points in our DFT code, corrected for its size, and set against HSE06's band edges", "program": "VASP 6.6.1 for the supercells' structures, with our DFT code for their energies, our DFT code for the band edges and the permittivity, and pydefect 0.10.1 for the correction", "known_error": "This sort of defect wasn't checked systematically, but donors' levels deeper than 0.1 eV were 0.4 eV from measured ones on average, and anion vacancies' 0.6 eV; formation energies were 0.5 eV off for Schottky and Frenkel pairs, nearly all in halides, and a like calculation of neutral oxygen vacancies was 0.8 eV off. All those tests but the oxygen vacancies' had VASP's energies for the supercells, and not our DFT code's. The cells weren't relaxed again in our DFT code, which would usually change the energies only slightly."}, "notes": ["The remaining notes are on the crystal's structure and ground state.", "In our tests on compounds of Rh, Ir, Pd, Pt or Au with oxygen or a halogen, the gap in r²SCAN was typically 30 to 50% narrower than HSE06's, which may itself be too wide.", "With spin–orbit coupling a gap in r²SCAN is usually too narrow, so it needn't be nearer the real one than the gap without."], "caution": "Some of these results are doubtful; see the notes after them.", "values": {"host_band_gap_eV": 3.67, "stable_charges": [0, -1, -2], "transition_levels": [{"charges": "0/-1", "above_valence_band_eV": null, "below_conduction_band_eV": null}, {"charges": "-1/-2", "above_valence_band_eV": 1.16, "below_conduction_band_eV": 2.51}], "formation_energy_with_fermi_level_at_valence_band_top_eV": {"0": null, "-1": 4.77, "-2": 5.93}, "formation_energy_with_fermi_level_in_mid_gap_eV": 2.25, "growth_for_these_energies": {"favours_the_defect": "most", "chemical_potentials_from_elements_at_0_K_eV": {"Ba": -4.62, "Pt": -0.97}, "in_equilibrium_with": ["O₂ gas at 1000 K and 1 bar", "solid Ba₄PtO₆ from the Materials Project"]}, "opposite_growth": {"chemical_potentials_from_elements_at_0_K_eV": {"Ba": -4.22, "Pt": -0.17}, "in_equilibrium_with": ["solid Ba₄Pt₃O₉ from the Materials Project"], "adds_to_formation_energy_eV": 0.4}, "unpaired_electrons": {"0": null, "-1": 1, "-2": 0}}, "structure": {"cell": {"a": 10.188, "c": 8.926}, "sites": [["Ba", "1a", 0, 0, 0], ["Ba", "2d", "1/3", "2/3", 0.2466], ["Ba", "3e", 0.6339, 0, 0], ["Ba", "3f", 0.6697, 0, 0.5], ["Ba", "6g", 0.0313, 0.3347, 0.7361], ["Pt", "2c", 0, 0, 0.3458], ["Pt", "2d", "1/3", "2/3", 0.5912], ["Pt", "2d", "1/3", "2/3", 0.9001], ["O", "3f", 0.1484, 0, 0.5], ["O", "6g", 0.0069, 0.8329, 0.2215], ["O", "6g", 0.1718, 0.6497, 0.7458], ["O", "6g", 0.1754, 0.4897, 0.0251], ["O", "6g", 0.1764, 0.4938, 0.4664]], "relaxed_in": "r²SCAN", "starting_structure": "a calculated one from the Materials Project"}, "ground_state": {"method": "r²SCAN", "program": "our DFT code", "energy_above_hull_meV_per_atom": 0, "magnetic_order": "none"}, "notes_on_the_results": {"notes": ["Charges from +2 to −2 were calculated, in a supercell of 96 atoms whose images lie 10.2 Å apart. There, at one mean-value k-point, away from Γ, VASP relaxed 19 defect structures with PBEsol, and then, with r²SCAN, the best at each charge that the defect held. A relaxation stops, often at its first step in the second functional, once it is predicted to gain under 4 meV more in the first or 8 meV in the second, and that gain is counted. One that runs out of steps may have up to 50 meV left. The size correction (after Kumagai and Oba) uses a static permittivity of 16.1 to 19.2 by axis. Of three sites it is on the one that is lowest at a charge of −2, by 0.51 and 0.78 eV in PBEsol. Its other charges were started only there, and on another site its levels may differ.", "Aligned by the mean electrostatic potential, HSE06's valence-band top lies 0.85 eV below r²SCAN's, and its conduction-band bottom 0.47 eV above r²SCAN's, whose gap is 2.35 eV with the supercell's settings. These values leave out spin–orbit coupling, which narrows the ground state's gap by 0.12 eV. Unless it is said below, a deep level stays put while those edges move, so its depth changes by that edge's shift.", "The formation energies and levels are from single points in our DFT code with r²SCAN, at the same k-point, on the structures that VASP relaxed: the perfect cell's and the defect's at charges of 0, −1 and −2, and also as the trapped hole distorts it. The elements' energies are our DFT code's too, as the chemical potentials are. The structures, the spins, the orbitals that decide which states count and the relaxation that follows a capture are VASP's. So are r²SCAN's own gap and band edges above.", "At a charge of −2, it has 6 O at 2.50 to 2.56 Å, 1 Pt at 2.97 Å and 1 Ba at 3.03 Å, where Pt had 6 O at 2.05 to 2.09 Å, 1 Pt at 2.76 Å and 1 Ba at 3.09 Å. At a charge of −1, with one unpaired electron, it has 6 O at 2.47 to 2.56 Å and 1 Pt at 2.99 Å, where Pt had 6 O at 2.05 to 2.09 Å and 1 Pt at 2.76 Å. At a charge of 0, it has 6 O at 2.47 to 2.75 Å, where Pt had 6 O at 2.05 to 2.09 Å, and lies 0.5 Å off the site, and one O atom has moved 2.2 Å off its site, and two O have formed a bond of 1.51 Å.", "The following capture's numbers are only for information, and aren't settled, since its level may in truth be shallow. At a charge of −1 the defect can capture an electron from the conduction-band bottom, which frees 2.51 eV. The atoms then move, by 1.4 amu^½ Å in mass-weighted distance, and give 0.35 eV to phonons, so the emission peaks at 2.17 eV. Of that relaxation, 0.17 eV is the correction for the cell's size, mostly for the ions' polarisation beyond it. The motion and its forces are only those within the cell. By the forces that set off that motion, the phonons' mean energy is 56 meV, and so the Huang–Rhys factor is 6.2. That makes the band 0.33 eV wide at half its height in the cold, and 0.37 eV at 300 K. The two states' parabolas cross 3.4 eV up, which is the classical barrier to capture without light. Any error in HSE06's gap passes into these energies.", "O₂ is taken as no richer than at 1000 K and 1 bar, and all else is at 0 K. With the Fermi level near enough to the conduction-band bottom its energy is below zero, so it would form until it had pushed the Fermi level back. The supercell's shape and volume were held, and the strain around this Ba reaches its images, so the formation energies may be too high or too low.", "The level (0/−1) lies inside r²SCAN's own valence band, and would leave the gap if it moved with that edge to HSE06's. The depth of the level (−1/−2) is nearly all the valence-band top's move to HSE06's and the size correction, so it may in truth be shallow. This Ba has no valence electron left to give once the defect's charge is −2, so at 0 the further holes are on the host's atoms. Only the nearest neighbours are listed, so longer bonds may be left out. In such a compound of Pt, HSE06's gap may be too wide as well as too narrow, and the levels' depths err with it. The edges' error also passes into the formation energies of charged states, and of those with a shallow or localised carrier.", "With two or more holes, this defect may have a lower structure than the search found, since the atoms around it can then bond or move in more ways than were tried. So the values that this is likeliest to change aren't given, and the others are for the structures that were found.", "The remaining notes are on the crystal's structure and ground state.", "The ground state's band edges weren't searched for again with spin–orbit coupling, so its gap with that may be too wide."]}, "run_times": {"this_property": ["Our DFT code, r²SCAN single point, 6 runs: from 55 s (48 atoms, 18 k-points) to 3.8 min (96 atoms, 1 k-point) on 4 vCPUs, summing to 12 min.", "Our DFT code, HSE06 single point with band energies (48 atoms, 18 k-points, bands at 1 k-point): 6.2 min on 32 vCPUs (AMD EPYC).", "Our DFT code, r²SCAN single point with band energies (48 atoms, 36 k-points, bands at 4 k-points): 20 s on 16 vCPUs (AMD EPYC).", "Our DFT code, r²SCAN DFPT Γ-point phonons, permittivity and Born charges with their ground state (48 atoms, 3×3×3 k-mesh, further k-points of its own for the field's response): 7.3 min on 16 vCPUs (AMD EPYC).", "pydefect, finite-size charge corrections, 26 runs: 2 to 7 s each on 4 vCPUs (AMD EPYC), summing to 90 s.", "Our DFT code, r²SCAN single point with band energies (48 atoms, 36 k-points, bands at 12 k-points): 4.2 min on 4 vCPUs (Intel Xeon).", "Its runs, timed or not, include those on the perfect crystal, and any on an element, but not those behind its hull of competing phases."]}}